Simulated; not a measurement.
{"formula": "Rb2RhAgH6", "space_group": "P-3m1", "property": "effective masses", "method": {"name": "r²SCAN without spin–orbit coupling or phonons, as the bare bands' conductivity masses, averaged over each edge's carriers at 300 K", "program": "The DFT code and BoltzTraP2 26.3.1", "known_error": "We have no test on the edges of a gap that may lie between d levels, whose masses depend strongly on the functional."}, "notes": ["A carrier's mass is the harmonic mean over directions.", "The distance to the next band is the least at one k-point, among the states within 0.1 eV of the edge.", "The remaining notes are on the crystal's structure and ground state.", "The gap in r²SCAN is typically 20 to 30% too narrow, by our tests."], "values": {"electron_mass_mₑ": 0.81, "electron_masses_by_direction_mₑ": {"in the ab plane": 1.1, "along c": 0.51}, "electron_density_of_states_mass_mₑ": 1.8, "effective_density_of_conduction_states_at_300_K_per_cm3": 6.2e+19, "conduction_bottom_at": "L", "distance_to_the_next_conduction_band_eV": 0.52, "hole_mass_mₑ": 1.8, "hole_masses_by_direction_mₑ": {"in the ab plane": 4.0, "along c": 0.87}, "hole_density_of_states_mass_mₑ": 4.7, "effective_density_of_valence_states_at_300_K_per_cm3": 2.6e+20, "valence_top_at": "L", "distance_to_the_next_valence_band_eV": 0.0}, "structure": {"cell": {"a": 5.972, "c": 5.306}, "sites": [["Rb", "2d", "1/3", "2/3", 0.2329], ["Rh", "1a", 0, 0, 0], ["Ag", "1b", 0, 0, 0.5], ["H", "6i", 0.133, 0.867, 0.8205]], "relaxed_in": "r²SCAN", "starting_structure": "a calculated one, made by putting other elements into a structure from the Materials Project or the Crystallography Open Database and relaxing it with the learned potential PET-OMat"}, "ground_state": {"method": "r²SCAN", "program": "dft", "energy_above_hull_meV_per_atom": 7, "magnetic_order": "none"}, "run_times": {"this_property": ["r²SCAN single point with band energies (10 atoms, 80 k-points, bands at 51 k-points): 5 s on 4 vCPUs (AMD EPYC).", "r²SCAN single point with band energies, 4 runs (10 atoms, 80 k-points): from 5 s (bands at 143 k-points) to 7 s (bands at 320 k-points) on 16 vCPUs (AMD EPYC), summing to 23 s.", "BoltzTraP2, band interpolation and Boltzmann transport (10 atoms, 4 bands, 416 irreducible k-points): 6 s on 4 vCPUs (Intel Xeon).", "Together these used 6.9 vCPU-minutes."]}}